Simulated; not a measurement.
{"material": "amorphous Hf₀.₉In₀.₁O₁.₉₅ on Si", "family": "amorphous insulators on silicon, germanium and other cubic channels", "design": {"channel": "Si", "host": "Hf", "guest": "In", "share": 0.1, "nitrogen": 0}, "what": "band alignment of amorphous Hf₀.₉In₀.₁O₁.₉₅ and Si(001), as the mean of 10 stacks", "method": "A stack is periodic, with two abrupt interfaces on Si(001), and has no native oxide, interlayer, hydrogen or fixed charge. The insulator has just enough extra anions to take the electrons of the faces' cut bonds. The insulator was melted and quenched between the faces by the learned potential PET-MAD, with every mass set to 25 u, under restraints that keep the channel whole, its back bonds free of anions, the anions apart and the film unpolarised. Then r²SCAN relaxed it for up to about eight steps at one k-point, with the channel's inner planes held, and lined up the two sides by the potentials at their atoms. The insulator's edges are medians over 6 cells of the glass alone, which PET-MAD quenched and r²SCAN relaxed. They are from PBE0 with 1/ε∞ of exact exchange, in one snapshot of PET-MAD's zero-point and 300 K vibrations. The channel's edges are HSE06's at r²SCAN's lattice, with the valence edge raised as spin–orbit coupling raises r²SCAN's. The code is our DFT code, but for the channel's lattice and spin–orbit shift and the glass's ε∞, which are VASP's. The optical permittivity is from r²SCAN in VASP.", "check_against_measurements": {"summary": "This method failed its check, against internal photoemission from one group on 12 channels and photoemission from seven groups on silicon. Between channels, a change in the insulator's conduction edge over the channel's valence edge was 0.68 eV off (root mean square), where 0.5 was allowed and predicting no change gives 0.70. A change of insulator was 0.69 eV off for electrons, against 0.64, and 0.87 for holes, against 0.92. Without silica, both were about twice as far off as predicting no change. Against internal photoemission, the conduction edges of insulators other than silica lay 0.5 eV too low on silicon, on average, and 0.5 eV too high on germanium. Barriers for holes were 0.7 eV too high on average, and Al₂O₃'s and HfO₂'s on silicon 0.9 to 2.3 eV too high. Nine of the alloy channels weren't compared, SiGe among them. The channel's gap, which the barrier for electrons subtracts, is unchecked, as are the density, the permittivity and the bonds.", "properties": {}}, "caveats": ["The potential feels no long-range field, and it sets where the ions near the interface end up, and so the interface's dipole. Melting eight pairs again in r²SCAN moved their mean barriers by up to 0.7 eV, and the standard errors leave that out.", "A stack has a gap if r²SCAN gives it over 0.3 eV at its one k-point. The others are averaged in, and the mean is unsound if they are the majority.", "By our own rule, a cell is partly crystallised if its cations' strongest Bragg peak is over half a perfect crystal's. Glassy ones have 0.15 to 0.4 of it, and some lie between.", "The hybrid's gaps of these glasses can miss those of real films by about 2 eV either way. Silica's is 9.9 eV against a measured 8.9 (Afanas'ev and Stesmans, 2000)."], "against_photoemission": "This very pair wasn't compared. In the check's HfO₂ on Si, the insulator's conduction edge over the channel's valence edge is 0.65 eV below the median of 3 series of measurements (whose values span 0.1 eV), and the barrier for holes is 1.12 eV above the median of 6 series of measurements (whose values span 0.6 eV). In the check's Hf₀.₉Si₀.₁O₂ on Si, the insulator's conduction edge over the channel's valence edge is 0.25 eV below one group's measured value, and the barrier for holes is 0.63 eV above one group's measured value. This design may miss by another amount.", "percent_of_stacks_with_a_gap": 50.0, "channel_gap_ev": 1.117, "values": {"electron_barrier_ev": 1.417, "hole_barrier_ev": 3.167, "insulator_gap_ev": 5.701, "density_g_cm3": 8.815, "optical_permittivity": 4.135}, "standard_errors_of_sampling": {"electron_barrier_ev": 0.183, "hole_barrier_ev": 0.178, "insulator_gap_ev": 0.06, "density_g_cm3": 0.06, "optical_permittivity": 0.034}, "standard_deviation_between_stacks_ev": 0.558, "with_the_glass_edges_from": {"r2scan": {"electron_barrier_ev": 0.752, "hole_barrier_ev": 2.213}, "hse06": {"electron_barrier_ev": 1.114, "hole_barrier_ev": 2.925}, "dielectric_dependent_pbe0_at_rest": {"electron_barrier_ev": 1.438, "hole_barrier_ev": 3.26}}, "partly_crystallised_but_counted_with_the_rest": {"stacks": "0 of 10", "cells_of_the_glass": "0 of 6"}, "definitions": "The barrier for holes is the channel's valence edge less the insulator's, and that for electrons is the insulator's conduction edge less the channel's. By our own rule, the glass's valence edge passes over one filled level for every 20 anions, which in oxides usually puts it 0.2 to 0.7 eV under the highest, and with nitrogen can put it further. Its conduction edge passes over up to as many empty levels that are spread over fewer than ten atoms.", "run_times": ["r²SCAN and HSE06 on the channel's crystal in our DFT code (8 atoms): 26 s on 16 vCPUs (Intel Xeon).", "melt, quench and vibrations of the glass with PET-MAD, 6 runs (106 atoms): 1,585 to 1,782 s each on 4 vCPUs (AMD EPYC, Intel Xeon).", "r²SCAN relaxation of the glass in our DFT code, 6 runs (106 atoms): 212 to 595 s each on 16 vCPUs (AMD EPYC).", "levels of the glass in our DFT code, once with HSE06 and twice with dielectric-dependent PBE0, 6 runs (106 atoms): 540 to 1,050 s each on 16 vCPUs (AMD EPYC).", "melt and quench of the insulator on the channel with PET-MAD, 10 runs (216 atoms): 1,036 to 1,395 s each on 16 vCPUs (AMD EPYC).", "r²SCAN relaxation of the stack in our DFT code, 10 runs (216 atoms): 170 to 409 s each on 16 vCPUs (AMD EPYC, Intel Xeon)."]}